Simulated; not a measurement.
{"formula": "Na2Sb2(C2O4)F6", "space_group": "C2/c", "property": "refractive index and optical absorption", "method": {"name": "r²SCAN by independent particles, moved to HSE06's gap, without excitons, local fields, phonons or spin–orbit coupling", "program": "dft", "known_error": "In our tests on 54 crystals with direct gaps over 1.2 eV, it missed the refractive index measured below the gap by 3% on average, while Abbe numbers were about a quarter too high, and absorption near the edge was often only half the measured."}, "notes": ["Local fields, which are strong in a molecule or a molecular ion, would lower the index most along its bonds, and can halve the birefringence, though they hardly changed a carbonate's. If p, d or f levels of Sb form a band edge, spin–orbit coupling mixes them, which can brighten a weak or forbidden transition, though not one that parity forbids.", "Coordinates of k are in the reciprocal axes of the conventional cell.", "The remaining notes are on the crystal's structure and ground state.", "The gap in r²SCAN is typically 20 to 30% too narrow, by our tests."], "values": {"refractive_index_at_long_wavelengths": 1.64, "electronic_permittivity": 2.7, "refractive_index_at_589_nm": 1.67, "refractive_index_at_589_nm_by_polarisation": {"at 44° from c": 1.55, "at 36° from a": 1.7, "along b": 1.76}, "birefringence_at_long_wavelengths": 0.187, "birefringence_at_589_nm": 0.203, "abbe_number": 36, "onset_of_direct_absorption_at_1_per_μm_eV": 4.9, "onset_above_band_gap_eV": 0.26, "onset_of_direct_absorption_at_10_per_μm_eV": 6.13, "direct_absorption_at_589_nm_per_μm": 0, "efficiency_of_an_ideal_solar_cell_0.5_μm_thick_by_direct_absorption_percent": 0.0}, "structure": {"cell": {"a": 17.191, "b": 6.349, "c": 8.217, "beta": 97.93}, "sites": [["Na", "8f", 0.2094, 0.1151, 0.3225], ["Sb", "8f", 0.1055, 0.3772, 0.8901], ["C", "8f", 0.0322, 0.0729, 0.4719], ["O", "8f", 0.0288, 0.2641, 0.5045], ["O", "8f", 0.0833, 0.0131, 0.897], ["F", "8f", 0.1335, 0.3079, 0.1223], ["F", "8f", 0.1925, 0.411, 0.4564], ["F", "8f", 0.1966, 0.2338, 0.8116]], "relaxed_in": "r²SCAN", "starting_structure": "a measured one from the Crystallography Open Database"}, "ground_state": {"method": "r²SCAN", "program": "dft", "energy_above_hull_meV_per_atom": 29, "magnetic_order": "none"}, "notes_on_the_results": {"notes": ["Every transition is moved up by 1.17 eV, which makes the least direct gap 4.73 eV, as in HSE06. The band gap in HSE06 is 4.63 eV, and without phonons nothing is absorbed between the two.", "The transition across r²SCAN's least direct gap, at the zone-boundary point k = (0.5, 0.5, 0), is forbidden or nearly so: its Kane energy 2|p|²/m is under 0.01 eV. The first transition at that point whose mean Kane energy is 1 eV or more lies 1.51 eV higher.", "The polarisations' onsets lie close together: their spread, from where one reaches 1 per μm to where all do, is 0.04 eV.", "Up to 12 eV, the mean ε₂, smoothed, has 5 peaks, of which the lowest in energy and the most prominent are 0.34 at 5.1 eV, 3.7 at 6.8 eV, 3.1 at 7.8 eV and 2.3 at 10.2 eV.", "The onsets share the error of HSE06's gap. In our tests on crystals other than halides to which it gave 4 to 6 eV, HSE06 missed 14 measured band gaps by 0.4 eV on average, nearly always too narrow, and 28 edges of absorption by as much, either way."]}, "run_times": {"this_property": ["HSE06 single point with band energies (32 atoms, 15 k-points, bands at 5 k-points): 34 s on 16 vCPUs (AMD EPYC).", "r²SCAN single point with independent-particle optics, 2 runs (32 atoms, 48 k-points): 18 s (1 k-point for the optics, 55 empty bands) and 3.5 min (96 empty bands) on 16 vCPUs (AMD EPYC).", "Together these used 69 vCPU-minutes."]}}